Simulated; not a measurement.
{"formula": "RbK2GdF6", "space_group": "C2/m", "property": "electric field gradients and quadrupole couplings", "method": {"name": "r²SCAN", "program": "dft", "known_error": "In our tests on 74 crystals, none a known magnet or with a U, 83 quadrupole couplings lay typically 10% from the measured ones, but small ones can be far off, and in four salts with nearly degenerate d orbitals Fe's Mössbauer splittings were mostly 1.6 to 3 times too large."}, "notes": ["The gradients are for atoms at rest. Vzz is the tensor's principal value of largest size. A coupling is the size of eQVzz/h, for the isotope's tabulated quadrupole moment Q (Stone, IAEA, INDC(NDS)-0833, 2021). A site's number counts its element's sites in the structure's order.", "Spin–orbit coupling is left out, which can move the gradients at and beside Gd. In our tests it moved some heavy elements' by next to nothing, and Bi's in Bi₂Se₃ by over half.", "The gradient at Gd is less sure than the known error says: in our tests on three metals, Gd's was 0.4 to 1.6 times the measured one.", "The gradients are those of the magnetic state, whose order, uneven filling of the orbitals or slight distortion can give a site a gradient or an asymmetry that the structure's symmetry forbids. Where it makes a site's atoms differ, the largest is given. An NQR line leaves out the hyperfine field of that order, which would split it.", "The remaining notes are on the crystal's structure and ground state.", "The gap of a halide in r²SCAN is typically 25 to 35% too narrow, by our tests.", "r²SCAN can choose the wrong magnetic order, or give one to a crystal that really has none."], "caution": "Some of these results are doubtful; see the notes after them.", "values": {"sites": {"Rb": {"Vzz_1e21_V_per_m2": -3.49, "asymmetry": 0.43, "isotope": "87Rb", "quadrupole_coupling_size_MHz": 11.3, "highest_NQR_line_MHz": 5.8}, "K": {"Vzz_1e21_V_per_m2": -1.71, "asymmetry": 0.89, "Vzz_axis": "towards a neighbouring F", "isotope": "39K", "quadrupole_coupling_size_MHz": 2.5, "highest_NQR_line_MHz": 1.4}, "Gd": {"Vzz_1e21_V_per_m2": -4.3, "asymmetry": 0.66, "isotope": "155Gd", "quadrupole_coupling_size_MHz": 132, "highest_NQR_line_MHz": 70.6}, "F1": {"Vzz_1e21_V_per_m2": 0.64, "asymmetry": 0.5}, "F2": {"Vzz_1e21_V_per_m2": -0.8, "asymmetry": 0.31}}}, "structure": {"cell": {"a": 11.291, "b": 6.633, "c": 6.584, "beta": 123.82}, "sites": [["Rb", "2a", 0, 0, 0], ["K", "4i", 0.2471, 0, 0.7111], ["Gd", "2d", 0, 0.5, 0.5], ["F", "4i", 0.2898, 0, 0.143], ["F", "8j", 0.0833, 0.2686, 0.3672]], "relaxed_in": "r²SCAN", "starting_structure": "a calculated one from the Open Quantum Materials Database"}, "ground_state": {"method": "r²SCAN", "program": "dft", "energy_above_hull_meV_per_atom": 54, "magnetic_order": "ferromagnetic", "kind_of_order_is_decided_in_this_method": false}, "notes_on_the_results": {"notes": ["Where the asymmetry is near 1, Vzz's sign and axis say little.", "The remaining notes are on the crystal's structure and ground state.", "The magnetic order is undecided, since the lowest states are too close to rank with confidence.", "The gap depends on the order: in r²SCAN and on the same k-points, another state, with opposed spins and no net moment, has a gap that is 0.06 eV wider."]}, "run_times": {"this_property": ["r²SCAN single point with electric field gradients (10 atoms, 6×6×6 k-mesh, spin-polarised): 31 s on 16 vCPUs (Intel Xeon)."]}}